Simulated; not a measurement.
{"material": "amorphous SiO₂/largely crystalline HfO₂ with an oxide layer of 50% Gd and 50% Nb", "family": "dipole layers between amorphous silica and largely crystalline hafnia", "design": {"dopant": "Nb", "codopant": "Gd", "share": 50}, "added_cations_1e14_per_cm2": {"Gd": 3.63, "Nb": 3.63}, "method": "Learned potentials made this structure. NEP89 quenched the two films, and PET-MAD relaxed them, and then, with every mass set to 25 u, melted the middle of the stack at 5000 K, held it at 3200 K for 4.5 ps, cooled it to 1400 K in 9 ps and then to 100 K, and relaxed it. r²SCAN in VASP at 420 eV (PAW, Γ point, dipole correction) then relaxed it for up to 12 steps, towards 0.12 eV/Å. Atoms tagged 0 stayed where the potentials put them, and those tagged 2 moved as one body. A threshold shift is the vacuum step of a blank, which is the same stack with a layer of HfO₂, less this stack's. The learned potential is poor for open 4f shells, so it melted Y in place of Gd, and only the DFT relaxation tells the two apart. There Gd is trivalent, with its 4f electrons held in the core, so their levels are left out of the gap. Our DFT code has no PAW file of Eu, Gd or Yb with 4f in the core, so VASP calculated these cells. The undoped ones are our DFT code's.", "check_against_measurements": "This method missed its check: for six elements, differences between mean shifts were 0.32 V off, where 0.25 was allowed and predicting no change gives 0.44. That supports a large change's direction, and not its size. The other quantities are unchecked. Measured with Gd alone, in other stacks: about −0.35 V from a cap of unknown dose, though +0.11 V without the gate's silicon overlayer (Caraveo-Frescas et al., Applied Physics Letters, 2012). No measured shift was compared for Nb.", "limits": "There is no silicon channel, gate metal or fixed charge, and the layer was put at the interface by hand. The potentials have no explicit long-range electrostatics. PET-MAD's energies favour large dipoles more than r²SCAN's do, so it probably exaggerates differences between layers. The slab's free faces can set its gap. The melt's height is fixed by an assumed volume for each oxide, which the added thickness mostly repeats.", "note": "This is one small glass. Its step scatters from glass to glass by 0.6 to 1.2 V, depending on the layer, so only the mean of many is a prediction. A state's shares are of its weight inside VASP's PAW spheres, and another division would give other shares.", "zero_of_the_shifts": "The blank only adds HfO₂ to HfO₂, which should shift nothing, yet its vacuum step lies 0.26 ± 0.05 V from that of the stack with no layer, for an unknown cause. So the zero of these shifts is unsure by about that much, and those from the blank were mostly more negative than the measured ones. This layer's mean shift is negative from the blank and positive from the stack with no layer, so the calculation doesn't show which way it moves a threshold.", "threshold_shift_of_all_cells_V": {"mean": -0.213, "standard_error": 0.074, "cells": 127, "mean_from_the_stack_with_no_layer": 0.05}, "r2SCAN": {"vacuum_step_hafnia_less_silica_eV": -0.999, "slab_gap_eV": 2.59, "highest_filled_state_shares": {"O": 0.94, "Si": 0.0, "Hf": 0.06, "Nb": 0.0, "Gd": 0.0}, "lowest_empty_state_shares": {"O": 0.19, "Si": 0.0, "Hf": 0.06, "Nb": 0.74, "Gd": 0.0}, "threshold_shift_V": -0.34, "largest_force_left_eV_per_angstrom": 0.084, "dopants": {"Gd": {"effective_coordination_number": 5.5, "oxygen_bond_angstrom": 2.289, "share_of_its_oxygens_on_Si": 0.39, "share_of_its_oxygens_on_Hf": 0.5}, "Nb": {"effective_coordination_number": 4.32, "oxygen_bond_angstrom": 1.909, "share_of_its_oxygens_on_Si": 0.16, "share_of_its_oxygens_on_Hf": 0.79}}, "Si_O_Si_bridges": 41, "oxygens_on_one_Si": 14, "O_O_bonds": 0}, "structure_from_the_learned_potentials": {"cell_angstrom": [10.5, 10.5, 30.0], "elements": "O Si O O O O Si O O O Si O O O Si O O Si O Si O Si O O O Si O Si Si O Si Si O O O O Si O O O O O Si O O O O O Si Si Si Si O O O O O O O O Si O O Si Si Si O O Si O Si O Hf O O O Hf Hf Hf O O O Hf Hf O O O Hf Hf O O Hf O O O O Hf O O Hf Hf Hf O O O O O O Hf O Hf O O O O O Hf O Hf Hf O Hf O Hf O O O O O O Hf O Hf O O O O O Hf Hf O O O O O O O O Nb O Nb O O O O O O Gd O O O Nb Gd Nb O O Gd Gd", "tags": "101011110110010110111010100010111101110000100001001010100100000101101100222222211122122112121111122112221122211121212121212121212211221212111211111111111111111111111111", "positions_angstrom": [[3.953, 7.964, 18.498], [9.276, 6.598, 9.091], [4.787, 0.945, 13.5], [2.996, 5.014, 5.374], [1.194, 10.137, 10.453], [2.944, 6.752, 15.008], [0.795, 3.411, 10.554], [1.838, 9.014, 13.772], [1.563, 6.036, 7.105], [8.694, 6.486, 10.568], [2.498, 5.003, 12.356], [9.256, 2.443, 7.658], [2.486, 1.594, 9.098], [9.7, 2.795, 13.726], [8.118, 1.306, 7.547], [6.236, 0.744, 11.164], [3.702, 6.001, 11.923], [5.619, 5.34, 8.645], [5.123, 9.157, 12.19], [2.659, 0.272, 10.057], [0.527, 1.922, 11.182], [3.418, 9.474, 7.628], [0.477, 4.497, 15.567], [8.483, 7.932, 8.572], [8.238, 4.772, 12.977], [4.455, 5.193, 6.077], [5.246, 6.572, 5.714], [1.819, 4.564, 6.441], [8.288, 3.157, 12.986], [4.248, 5.209, 7.734], [0.212, 2.984, 14.968], [10.442, 0.403, 11.19], [6.663, 7.307, 16.714], [8.997, 0.276, 10.481], [0.328, 7.123, 9.037], [6.158, 6.801, 12.472], [9.158, 9.147, 13.374], [2.206, 4.005, 11.096], [0.644, 3.569, 8.945], [4.739, 2.2, 7.791], [10.146, 8.079, 6.663], [4.772, 8.794, 7.052], [6.264, 8.339, 13.007], [6.522, 4.073, 8.126], [7.016, 1.912, 6.513], [3.622, 9.763, 9.23], [6.17, 6.789, 8.172], [8.103, 2.462, 11.52], [5.922, 2.996, 7.035], [5.887, 7.631, 6.799], [7.65, 1.213, 10.549], [8.675, 8.676, 7.147], [1.207, 6.044, 12.693], [8.685, 10.321, 7.196], [10.136, 10.288, 12.679], [0.257, 4.085, 6.338], [2.465, 3.141, 6.962], [10.2, 4.358, 11.208], [2.119, 8.528, 7.481], [7.323, 1.287, 8.962], [10.026, 3.853, 7.792], [3.101, 0.407, 6.895], [5.366, 3.873, 5.775], [5.272, 5.584, 11.861], [0.922, 7.451, 7.544], [5.852, 3.666, 14.298], [5.44, 4.254, 12.81], [9.201, 5.213, 8.192], [4.999, 0.279, 12.077], [5.565, 5.288, 10.271], [3.167, 1.871, 7.643], [7.318, 8.254, 6.309], [9.723, 2.347, 23.097], [8.368, 9.351, 24.557], [3.118, 5.847, 24.567], [8.368, 5.847, 24.558], [9.736, 5.846, 23.09], [7.067, 4.094, 24.196], [9.736, 9.348, 23.088], [2.074, 5.687, 17.502], [9.304, 5.843, 20.786], [4.516, 5.616, 20.932], [1.821, 7.597, 24.197], [7.073, 7.598, 24.188], [10.488, 7.314, 18.782], [8.31, 0.611, 22.607], [5.918, 2.349, 24.625], [6.612, 5.369, 17.008], [8.373, 7.0, 19.33], [3.06, 4.09, 22.616], [3.551, 10.144, 15.755], [1.813, 0.599, 24.204], [6.074, 8.551, 14.608], [4.045, 3.997, 19.106], [2.251, 2.716, 17.26], [1.53, 2.132, 14.761], [8.154, 0.826, 20.562], [0.666, 2.347, 24.626], [5.589, 4.095, 22.812], [5.608, 4.003, 20.403], [2.627, 3.79, 20.643], [4.484, 5.848, 23.094], [0.34, 4.095, 22.814], [5.928, 5.852, 24.617], [6.587, 7.864, 19.684], [9.648, 2.304, 21.009], [3.072, 7.599, 22.612], [5.588, 0.601, 22.812], [4.472, 2.349, 23.103], [6.551, 0.107, 19.758], [2.979, 0.422, 20.46], [5.713, 9.579, 17.348], [5.929, 9.346, 24.618], [0.694, 0.377, 17.914], [5.599, 7.599, 22.8], [7.116, 2.652, 14.012], [7.066, 0.6, 24.196], [8.63, 8.852, 17.995], [4.483, 9.349, 23.096], [9.573, 5.912, 12.167], [3.109, 2.35, 24.585], [0.141, 5.915, 17.224], [8.31, 4.088, 22.608], [8.825, 3.984, 20.273], [0.676, 5.851, 24.621], [1.598, 9.624, 20.165], [3.117, 9.35, 24.568], [4.285, 2.436, 21.043], [0.34, 0.602, 22.813], [3.059, 0.611, 22.618], [3.465, 6.064, 18.917], [4.359, 9.466, 20.941], [1.815, 4.094, 24.203], [8.36, 2.349, 24.576], [9.923, 2.309, 16.298], [0.35, 7.598, 22.804], [7.086, 5.139, 19.491], [8.323, 7.6, 22.603], [0.02, 9.31, 19.043], [7.526, 9.07, 16.345], [9.334, 9.606, 20.622], [0.676, 9.345, 24.62], [8.833, 1.295, 18.63], [8.619, 5.87, 17.646], [8.887, 9.458, 14.923], [6.474, 4.924, 15.137], [2.78, 4.24, 13.699], [7.181, 2.717, 20.484], [1.354, 7.377, 14.252], [7.007, 3.294, 17.445], [8.187, 1.974, 17.056], [1.7, 2.131, 19.929], [4.001, 0.447, 18.783], [0.328, 7.32, 15.844], [3.462, 0.563, 11.447], [4.761, 3.01, 15.343], [7.74, 8.937, 12.599], [2.704, 0.539, 13.963], [10.159, 3.782, 18.638], [1.938, 5.461, 20.089], [7.141, 0.723, 16.266], [5.357, 9.21, 19.305], [4.451, 8.05, 16.18], [0.8, 2.207, 18.166], [4.636, 5.658, 17.181], [9.911, 7.686, 13.253], [2.989, 4.421, 15.792], [4.686, 1.04, 16.779]]}, "structure_after_r2SCAN": {"cell_angstrom": [10.5, 10.5, 30.0], "elements": "O Si O O O O Si O O O Si O O O Si O O Si O Si O Si O O O Si O Si Si O Si Si O O O O Si O O O O O Si O O O O O Si Si Si Si O O O O O O O O Si O O Si Si Si O O Si O Si O Hf O O O Hf Hf Hf O O O Hf Hf O O O Hf Hf O O Hf O O O O Hf O O Hf Hf Hf O O O O O O Hf O Hf O O O O O Hf O Hf Hf O Hf O Hf O O O O O O Hf O Hf O O O O O Hf Hf O O O O O O O O Nb O Nb O O O O O O Gd O O O Nb Gd Nb O O Gd Gd", "tags": "101011110110010110111010100010111101110000100001001010100100000101101100222222211122122112121111122112221122211121212121212121212211221212111211111111111111111111111111", "positions_angstrom": [[3.939, 7.851, 18.404], [9.276, 6.598, 9.091], [4.842, 0.858, 13.506], [2.996, 5.014, 5.374], [1.222, 10.103, 10.444], [2.936, 6.578, 14.955], [0.799, 3.366, 10.542], [1.782, 8.891, 13.766], [1.563, 6.036, 7.105], [8.703, 6.464, 10.568], [2.518, 4.922, 12.327], [9.256, 2.443, 7.658], [2.486, 1.594, 9.098], [9.747, 2.712, 13.624], [8.118, 1.306, 7.547], [6.274, 0.63, 11.153], [3.724, 5.936, 11.926], [5.619, 5.34, 8.645], [5.126, 9.076, 12.211], [2.672, 0.27, 10.058], [0.558, 1.872, 11.17], [3.418, 9.474, 7.628], [0.499, 4.38, 15.491], [8.483, 7.932, 8.572], [8.263, 4.722, 12.986], [4.455, 5.193, 6.077], [5.246, 6.572, 5.714], [1.819, 4.564, 6.441], [8.314, 3.108, 12.965], [4.248, 5.209, 7.734], [0.251, 2.879, 14.874], [10.461, 0.359, 11.17], [6.71, 7.171, 16.763], [9.027, 0.261, 10.436], [0.328, 7.123, 9.037], [6.195, 6.723, 12.433], [9.178, 9.069, 13.343], [2.217, 3.964, 11.042], [0.644, 3.569, 8.945], [4.739, 2.2, 7.791], [10.146, 8.079, 6.663], [4.772, 8.794, 7.052], [6.3, 8.252, 12.977], [6.522, 4.073, 8.126], [7.016, 1.912, 6.513], [3.622, 9.763, 9.23], [6.17, 6.789, 8.172], [8.071, 2.419, 11.508], [5.922, 2.996, 7.035], [5.887, 7.631, 6.799], [7.659, 1.164, 10.538], [8.675, 8.676, 7.147], [1.196, 5.92, 12.659], [8.685, 10.321, 7.196], [10.143, 10.213, 12.639], [0.257, 4.085, 6.338], [2.465, 3.141, 6.962], [10.17, 4.278, 11.186], [2.119, 8.528, 7.481], [7.323, 1.287, 8.962], [10.026, 3.853, 7.792], [3.101, 0.407, 6.895], [5.366, 3.873, 5.775], [5.29, 5.511, 11.844], [0.922, 7.451, 7.544], [5.867, 3.6, 14.252], [5.495, 4.148, 12.736], [9.201, 5.213, 8.192], [5.039, 0.201, 12.078], [5.565, 5.254, 10.254], [3.167, 1.871, 7.643], [7.318, 8.254, 6.309], [9.697, 2.233, 22.935], [8.342, 9.237, 24.395], [3.092, 5.733, 24.405], [8.342, 5.733, 24.396], [9.71, 5.732, 22.928], [7.041, 3.981, 24.034], [9.71, 9.234, 22.926], [2.077, 5.573, 17.464], [9.214, 5.7, 20.63], [4.535, 5.52, 20.786], [1.795, 7.483, 24.035], [7.047, 7.484, 24.026], [10.447, 7.125, 18.718], [8.284, 0.497, 22.445], [5.892, 2.235, 24.463], [6.594, 5.234, 16.973], [8.335, 6.869, 19.162], [3.034, 3.976, 22.454], [3.54, 9.979, 15.669], [1.788, 0.485, 24.042], [6.152, 8.388, 14.589], [3.977, 3.881, 19.007], [2.25, 2.515, 17.17], [1.57, 2.036, 14.664], [8.169, 0.721, 20.412], [0.64, 2.233, 24.464], [5.563, 3.981, 22.65], [5.564, 3.868, 20.284], [2.567, 3.63, 20.508], [4.458, 5.734, 22.932], [0.314, 3.981, 22.652], [5.902, 5.738, 24.455], [6.595, 7.743, 19.647], [9.619, 2.218, 20.854], [3.046, 7.486, 22.45], [5.562, 0.487, 22.65], [4.446, 2.235, 22.941], [6.588, 0.019, 19.585], [2.97, 0.29, 20.324], [5.726, 9.445, 17.234], [5.903, 9.232, 24.456], [0.634, 0.165, 17.793], [5.573, 7.485, 22.638], [7.182, 2.61, 14.048], [7.041, 0.486, 24.034], [8.638, 8.713, 17.93], [4.457, 9.235, 22.934], [9.584, 5.838, 12.138], [3.084, 2.236, 24.423], [0.141, 5.69, 17.21], [8.285, 3.974, 22.446], [8.765, 3.86, 20.092], [0.651, 5.737, 24.459], [1.638, 9.448, 20.022], [3.091, 9.236, 24.406], [4.242, 2.311, 20.897], [0.314, 0.488, 22.651], [3.033, 0.497, 22.456], [3.457, 5.959, 18.873], [4.355, 9.369, 20.831], [1.789, 3.98, 24.041], [8.334, 2.235, 24.414], [9.958, 2.168, 16.166], [0.325, 7.484, 22.642], [7.0, 4.988, 19.298], [8.297, 7.486, 22.441], [0.044, 9.11, 18.959], [7.533, 8.918, 16.28], [9.372, 9.533, 20.506], [0.65, 9.231, 24.458], [8.846, 1.27, 18.488], [8.622, 5.665, 17.546], [8.926, 9.356, 14.896], [6.408, 4.899, 15.075], [2.82, 4.117, 13.634], [7.143, 2.594, 20.355], [1.311, 7.23, 14.258], [6.952, 3.152, 17.273], [8.167, 1.854, 16.854], [1.661, 1.946, 19.841], [3.996, 0.334, 18.669], [0.284, 7.145, 15.851], [3.506, 0.526, 11.439], [4.79, 2.91, 15.274], [7.753, 8.899, 12.566], [2.696, 0.398, 13.879], [10.199, 3.698, 18.504], [1.925, 5.331, 20.029], [7.135, 0.534, 16.13], [5.375, 9.09, 19.201], [4.44, 7.888, 16.122], [0.757, 2.015, 18.059], [4.642, 5.554, 17.166], [9.896, 7.594, 13.21], [3.012, 4.281, 15.762], [4.711, 0.918, 16.659]]}, "run_times": ["melt and quench of 2 cells with the learned potential PET-MAD, 64 runs (168 atoms): 2,176 to 6,065 s each on 4 vCPUs (AMD EPYC, Intel Xeon).", "r²SCAN relaxation in VASP, 128 runs (168 atoms): 936 to 8,833 s each on 16 vCPUs (AMD EPYC, Intel Xeon).", "HSE06 single point in VASP, 4 runs (168 atoms): 1,689 to 2,091 s each on 16 vCPUs (AMD EPYC)."]}